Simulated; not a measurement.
{"formula": "Nb2FeCo3", "space_group": "P6_3/mmc", "property": "magnetocrystalline anisotropy and orbital moments", "method": {"name": "r²SCAN with spin–orbit coupling, in the projected form, by second variation, summed by tetrahedra, without the spins' canting", "program": "dft", "known_error": "On 20 ferromagnetic metals in our tests, given their measured structures and orders, it had the measured easy direction for 16 and the anisotropy constant within a factor of two for 10, but another order can reverse its sign. r²SCAN has no unique form for spins that can tilt. On 60 random magnets with small cells, in the DFT code but with smearing, older PAW data and coarser k-meshes, the spin–orbit part in its multicollinear form, which we trust less, differed from the projected form's by a median of 21%, and had the other sign for 6."}, "notes": ["The anisotropy is for 0 K, and includes the dipolar energy. We haven't tested the orbital moments against measurements.", "The remaining notes are on the crystal's structure and ground state.", "r²SCAN puts the magnetic metals Cr, Fe and Co too low in energy beside many of their compounds, so one that has been made can seem unstable, most of all where that element is among its competing phases.", "r²SCAN can give a metal moments that are too large, or that the real one lacks, and can choose the wrong order."], "caution": "Some of these results are doubtful; see the notes after them.", "values": {"anisotropy_constant_MJ_per_m3": 0.96, "anisotropy_energy_meV_per_magnetic_atom": 0.12, "easy_axis": "a", "hard_axis": "c", "direction_is_clear_of_the_k_point_error": true, "orbital_moments_μB": {"spins along a": {"Nb": 0.002, "Fe": 0.051, "Co": 0.085}, "spins along [120]": {"Nb": -0.003, "Fe": 0.051, "Co": 0.081}}}, "structure": {"cell": {"a": 4.888, "c": 7.613}, "sites": [["Nb", "4f", "1/3", "2/3", 0.0549], ["Fe", "2a", 0, 0, 0], ["Co", "6h", 0.8298, 0.6596, 0.25]], "relaxed_in": "r²SCAN", "starting_structure": "a calculated one from the Materials Project"}, "ground_state": {"method": "r²SCAN", "program": "dft", "energy_above_hull_meV_per_atom": 86, "magnetic_order": "antiferromagnetic"}, "notes_on_the_results": {"notes": ["In the calculated order, spins are opposed in 2/3 of the Co–Co pairs at 2.39 Å and in none at 2.50 Å. The real crystal's pattern can be another.", "Spin–orbit coupling is added to the collinear state by second variation. In r²SCAN the spin moments within atomic spheres are Nb ±0.05; Fe ±2.74; Co ±1.56 and ±1.45 μB. The magnetic atoms are taken to be those of Fe and Co.", "The easiest direction is a. Spins along [120] cost 0.118 meV per magnetic atom more, and along c, the hardest, 0.181. The barrier between the first two is K = 0.96 MJ/m³, to within about 0.33 from the k-points and how they are summed. The order has less symmetry than the crystal, and this is for the domain whose spins are reversed by the shortest step along [110] and kept by that along a.", "In meV per magnetic atom, the energy along [120] less that along a is made of −0.006 from spin–orbit coupling in second variation with smearing, +0.081 from removing the smearing and +0.044 from the dipolar fields between the atoms (without a sample's shape). Half the change in each element's spin–orbit energy is Nb +0.035, Fe +0.004, Co −0.045. That splits what two elements cause together equally between them, and would add up to the first part if second order were exact. The shares leave out what removing the smearing adds, so they are at best a rough guide to which element causes the anisotropy.", "Orbital moments are means over a site's atoms, projected on orthogonalised (Löwdin) atomic orbitals, in second variation, and positive where parallel to the atom's spin.", "The elements' parts nearly cancel, so second variation may be far off a self-consistent result.", "The dipolar part is summed over the spin density of the run without spin–orbit coupling. It leaves out each atom's field on itself, taking an atom to be all the points that lie nearest to it.", "In its projected form, r²SCAN sees the spin density only along the direction that is being tested, so a tilt of the spins away from that direction has no exchange field. Symmetry lets the spins cant when they lie along some of these directions. The projected form leaves out the energy of that canting, which can exceed the whole anisotropy, and reverse its sign.", "The finest k-mesh has 3,456 points. The directions' energies are summed on it by tetrahedra, which have no smearing but converge more slowly with the k-mesh. The density, the spin and orbital moments and the elements' shares have a Gaussian smearing of 0.1 eV. The PAW data and the cutoff, of 561 eV, are the defaults of the DFT code.", "The remaining notes are on the crystal's structure and ground state.", "In its magnetic order, a distortion strains the crystal by up to 1.0% and shifts atoms by up to 0.02 Å, which is averaged out in the structure that is given."]}, "run_times": {"this_property": ["r²SCAN single point (24 atoms, 128 k-points, spin-polarised): 33 s on 16 vCPUs (Intel Xeon).", "NumPy and SciPy, dipolar sum over the spin density: 9 s on 16 vCPUs (Intel Xeon).", "r²SCAN single point with force-theorem magnetic anisotropy, continued from the converged state, 2 runs (24 atoms, 128 k-points, spin-polarised): 10 min (1,024-point k-mesh for the non-self-consistent bands) and 26 min (3,456-point k-mesh for the non-self-consistent bands) on 16 vCPUs (Intel Xeon).", "Together these used 9.8 vCPU-hours."]}}